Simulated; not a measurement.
{"step": "cyclo[CH(O)CHCHCHCH]* + O* → cyclo[CCH(O)CHCHCH]* + OH*", "face": "Rh(211)", "about": "Part of a network of reactions for the thermal atomic layer deposition of Rh on itself. The slab was cut from the crystal at rev-vdW-DF2's lattice (a = 3.811 Å), and is 8.4 Å thick, with its lowest 50% of atoms held. It has (111) terraces three atoms wide, between (100) steps. In rev-vdW-DF2's tests of this slab with Cl, CO and an adatom, a finer k-mesh than the energies' moved an energy of adsorption by up to 0.02 eV (1.3%), a wider cell (where the site was the same) by 0.006 eV (0.4%), and more held layers by 0.03 eV (1.7%), where the percentages are of those energies' mean size. The clean slab has no moment in rev-vdW-DF2, but r²SCAN+rVV10 has a magnetic state that is 2 meV an atom lower, which isn't used.", "method": "Plane-wave PAW DFT in our DFT code. rev-vdW-DF2 made the structures and vibrations, from starts that learned potentials proposed, and r²SCAN+rVV10, optB88-vdW and RPBE are single points on those structures. optB88-vdW is close kin to rev-vdW-DF2, so their agreement shows little, and RPBE has no dispersion, so it binds large fragments too weakly. A star marks what is adsorbed. Each fragment is alone in its cell on a clean face, where a film that grows is crowded and rough. Energies are electronic, with no zero-point energy unless they say so. The slab is Rh72, with its lowest 36 atoms held, in a cell of 1.07 nm² by 25 Å, with a dipole correction. Its k-mesh is 2×2 shifted for structures and 3×3 for energies, which are extrapolated from a Gaussian smearing of 0.2 eV. Each energy had a search for lower electronic states. rev-vdW-DF2's also tested for a magnet, and the other methods have spin only where it found one. Wavenumbers are with the slab held still, so by the reduced mass the stretch of a bond to one of its atoms is too low, by up to about half where that atom is much the lighter. Reactants and products are each at their lowest found, and apart, from runs that aren't among those timed here. Atoms count as bonded within 1.22 times the sum of their covalent radii plus 0.1 Å, and hollows of different stacking aren't told apart.", "search": "The learned potential PET-MAD began 18 scans and 40 guesses with the bonds half made, and refined the lowest, which it also tried at 24 other places. Another learned potential climbed from 32 copies of the lowest tops. DFT tried 4 of the lowest paths, and a lower one may exist. Moves between sites and conformers are taken to be faster than the step. One calculator jumped between all these structures, which is the likely cause of any warning on its trajectory's energy.", "known_errors": ["Against 15 barriers of small molecules on Ru, Rh, Ir and NiAl, derived from measurements (three are those of functionals that match molecular beams, one of them RPBE), the mean absolute error was 0.41 eV (46% of the mean size) in rev-vdW-DF2, 0.50 (55%) in r²SCAN+rVV10, 0.35 (39%) in optB88-vdW and 0.16 (18%) in RPBE. On average rev-vdW-DF2 put the 7 from the gas 0.56 eV (77%) too low, the 5 splittings on the surface 0.29 eV (31%) too low and the 3 recombinations 0.28 eV (22%) too high. In rev-vdW-DF2, 29 differences between them of over 0.2 eV (0.87 on average) were 58% off, and 86% had the right sign. So rev-vdW-DF2 missed our pass mark (0.2 eV and 25%, with differences under 50% off and 85% right in sign). RPBE met it. Trends between faces are barely tested. No measured case had a halogen, a precursor or a large ligand, or was on Mo or a silicide.", "A random 162 steps were searched again on PET-MAD alone, about three times as hard and from another seed. In rev-vdW-DF2 its top was over 0.1 eV lower (about 14% of a typical barrier) in 24, and that much higher in 11. Only 10 of the lower ones were converged saddles that lead to the products, and those were at most 0.5 eV lower.", "As a test of the program alone, VASP made r²SCAN+rVV10 single points on the same structures for 1099 steps of smaller fragments without spin. Its barriers differed from our DFT code's by a mean 0.004 eV (0.6% of their mean size), and by at most 0.03."], "outcome": "The top is a saddle that was converged on DFT's forces, with a negative curvature along its mode. DFT relaxations from its two sides gave the structures before and after it. Those could stop at 0.05 eV/Å, so either may be a shelf and no true minimum.", "top_above_the_reactants_eV": {"rev-vdW-DF2": 1.42, "r²SCAN+rVV10": 1.39, "optB88-vdW": 1.5, "RPBE": 1.99, "range": "0.60 eV, 38% of their mean size (0.11 eV without RPBE)"}, "reaction_energy_eV": {"rev-vdW-DF2": -0.1, "r²SCAN+rVV10": -0.29, "optB88-vdW": 0.0, "RPBE": 0.48, "range": "0.77 eV, 354% of their mean size (0.29 eV without RPBE)", "signs": "differ, but only by RPBE's"}, "rates": {"about": "By transition-state theory, at kT/h over the highest in free energy of the top and the two sides, with no tunnelling, diffusion or count of equivalent paths. Where two fragments meet, a constant is per site, and is to be multiplied by both coverages. The adsorbate's atoms vibrate harmonically on a rigid slab, with imaginary modes and those under 50 cm⁻¹ raised to that, which understates the entropy of what is loosely bound.", "°C": [200, 300, 400], "forward": {"rev-vdW-DF2_zero_point_change_to_the_top_eV": -0.2, "rev-vdW-DF2_prefactor_over_the_top_at_300_°C_per_s": "3.8e+12", "log10_rate_constant_per_s": {"rev-vdW-DF2": [-0.4, 1.9, 3.5], "r²SCAN+rVV10": [-0.1, 2.1, 3.8], "optB88-vdW": [-1.3, 1.2, 2.9], "RPBE": [-6.5, -3.1, -0.7], "range": [6.4, 5.2, 4.5], "range_without_RPBE": [1.2, 0.9, 0.9]}}, "backward": {"rev-vdW-DF2_zero_point_change_to_the_top_eV": -0.17, "rev-vdW-DF2_prefactor_over_the_top_at_300_°C_per_s": "6.7e+12", "log10_rate_constant_per_s": {"rev-vdW-DF2": [-1.6, 1.0, 2.8], "r²SCAN+rVV10": [-3.3, -0.5, 1.5], "optB88-vdW": [-1.4, 1.1, 2.9], "RPBE": [-1.5, 1.0, 2.8], "range": [1.9, 1.6, 1.4], "range_without_RPBE": [1.9, 1.6, 1.4]}}}, "in_rev-vdW-DF2": {"apart": {"cyclo[CH(O)CHCHCHCH]*": "O to 1 Rh; C to 1 Rh (×4)", "O*": "O to 2 Rh", "OH*": "O to 2 Rh", "cyclo[CCH(O)CHCHCH]*": "O to 2 Rh; C to 2 Rh; C to 1 Rh (×3)"}, "along_the_path": {"before": {"eV_against_the_top_on_the_structures_mesh": -1.06, "parting_C10–H11_Å": 1.1, "forming_H11–O12_Å": 2.64, "bonded": "O to 2 Rh (×2); C to 1 Rh (×4)"}, "top": {"eV_against_the_top_on_the_structures_mesh": 0.0, "parting_C10–H11_Å": 1.45, "forming_H11–O12_Å": 1.25, "bonded": "O to 2 Rh (×2); C to 1 Rh (×3)"}, "after": {"eV_against_the_top_on_the_structures_mesh": -0.92, "parting_C10–H11_Å": 3.27, "forming_H11–O12_Å": 0.98, "bonded": "O to 2 Rh (×2); C to 1 Rh (×3); C to 2 Rh"}}, "at_the_top": {"bonds_to_the_slab_Å": {"O1–Rh(s)": [2.08, 2.13], "C4–Rh(s)": [2.13], "C6–Rh(s)": [2.14], "C10–Rh(s)": [2.06], "O12–Rh(s)": [2.01, 2.01]}, "own_bonds_Å": {"O1–C2": 1.43, "C2–C4": 1.55, "C4–C6": 1.48, "C6–C8": 1.46, "C2–C10": 1.53, "C8–C10": 1.43, "H11–O12": 1.25}, "bader_charge_e": -1.26, "bader_charges_e": {"O1": -0.92, "C2": 0.47, "C4": -0.11, "C6": -0.11, "C8": -0.08, "C10": -0.26, "O12": -0.85}, "work_function_eV": {"clean": 5.15, "with_it": 4.83}, "d_band_centre_of_the_bonded_atoms_when_clean_eV": -1.71, "largest_move_of_a_slab_atom_Å": 0.1, "wavenumbers_cm-1": "1622i 121 157 208 223 298 304 338 365 390 485 493 560 592 701 714 749 794 847 886 934 945 974 1000 1110 1132 1170 1208 1220 1247 1265 1326 2866 2961 2979 3033", "structure_Å": "O1 0.00 0.00 0.49; C2 0.76 -0.72 1.47; H3 0.67 -0.15 2.42; C4 0.19 -2.15 1.67; H5 -0.53 -2.27 2.49; C6 1.35 -3.06 1.67; H7 1.44 -3.86 2.42; C8 2.53 -2.29 1.27; H9 3.54 -2.69 1.36; C10 2.23 -0.91 1.09; H11 3.13 0.16 1.47; O12 3.89 1.16 1.51; Rh(s) 0.34 -0.97 -1.37; Rh(s) 0.71 1.58 -0.66; Rh(s) -1.04 -2.76 0.04; Rh(s) 1.03 -4.42 0.05; Rh(s) 2.80 -0.18 -0.75; Rh(s) 3.14 2.37 0.10; Rh(s) 5.20 0.68 0.08"}}, "run_times": ["a search for a fragment's poses with the learned potential PET-MAD (83 atoms): 545 s on 16 vCPUs (AMD EPYC).", "a search for a step's saddles with the learned potential PET-MAD (84 atoms): 649 s on 16 vCPUs (AMD EPYC).", "rev-vdW-DF2 search for a saddle and its ends in our DFT code, with the learned potential PET-MAD choosing the steps, 2 runs (84 atoms): 627 to 984 s each on 16 vCPUs (AMD EPYC).", "rev-vdW-DF2 relaxation of a slab in our DFT code (72 atoms): 34 s on 16 vCPUs (AMD EPYC).", "rev-vdW-DF2 single point on a slab in our DFT code, with a search for lower electronic states, 3 runs (72 to 84 atoms): 25 to 373 s each on 16 vCPUs (AMD EPYC).", "r²SCAN+rVV10 single point on a slab in our DFT code, with a search for lower electronic states, 2 runs (72 to 84 atoms): 122 to 181 s each on 16 vCPUs (AMD EPYC).", "optB88-vdW single point on a slab in our DFT code, with a search for lower electronic states, 2 runs (72 to 84 atoms): 38 to 50 s each on 16 vCPUs (AMD EPYC).", "RPBE single point on a slab in our DFT code, with a search for lower electronic states, 2 runs (72 to 84 atoms): 29 to 39 s each on 16 vCPUs (AMD EPYC).", "searches for saddles and their ends with a learned potential, and not DFT (84 atoms): 23 s on one shared H100.", "rev-vdW-DF2 force constants of an adsorbate by finite differences in our DFT code, 2 runs (84 atoms): 583 to 761 s each on 16 vCPUs (AMD EPYC)."]}